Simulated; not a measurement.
{"formula": "ScTa4C5", "space_group": "R-3m", "property": "electric field gradients and quadrupole couplings", "method": {"name": "r²SCAN", "program": "dft", "known_error": "In our tests on 74 crystals, 83 quadrupole couplings of various elements lay typically 10% from the measured ones, and within 25% four times in five, though small ones can be far off."}, "notes": ["The gradients are for atoms at rest. Vzz is the tensor's principal value of largest size. A coupling is the size of eQVzz/h, for the isotope's tabulated quadrupole moment Q (Stone, IAEA, INDC(NDS)-0833, 2021). A site's number counts its element's sites in the structure's order.", "Spin–orbit coupling is left out, which can move the gradients at and beside Ta. In our tests it moved some heavy elements' by next to nothing, and Bi's in Bi₂Se₃ by over half."], "caution": "Some of these results are doubtful; see the notes after them.", "values": {"sites": {"Sc": {"Vzz_1e21_V_per_m2": 0.36, "asymmetry": 0.0, "Vzz_axis": "along c", "isotope": "45Sc", "quadrupole_coupling_size_MHz": 1.92, "highest_NQR_line_MHz": 0.411}, "Ta1": {"Vzz_1e21_V_per_m2": null}, "Ta2": {"Vzz_1e21_V_per_m2": -2.26, "asymmetry": 0.0, "isotope": "181Ta", "quadrupole_coupling_size_MHz": 173, "highest_NQR_line_MHz": 37.2}, "C1": {"Vzz_1e21_V_per_m2": -0.04, "asymmetry": 0.0}, "C2": {"Vzz_1e21_V_per_m2": -0.21, "asymmetry": 0.0}, "C3": {"Vzz_1e21_V_per_m2": 0.15, "asymmetry": 0.0}}}, "structure": {"cell": {"a": 3.171, "c": 39.051}, "sites": [["Sc", "3a", 0, 0, 0], ["Ta", "6c", 0, 0, 0.1993], ["Ta", "6c", 0, 0, 0.4007], ["C", "3b", 0, 0, 0.5], ["C", "6c", 0, 0, 0.101], ["C", "6c", 0, 0, 0.297]], "relaxed_in": "r²SCAN", "starting_structure": "a calculated one, made by putting other elements into a structure from the Materials Project or the Crystallography Open Database and relaxing it with the learned potential PET-OMat"}, "ground_state": {"method": "r²SCAN", "program": "dft", "energy_above_hull_meV_per_atom": 34, "magnetic_order": "none"}, "notes_on_the_results": {"notes": ["In 10²¹ V/m², Vzz comes out as −0.07 (asymmetry 0.00) at Ta1. That isn't given as a value, since it changes much with the k-points.", "At Ta2, C1, C2 and C3, a coarser mesh of k-points may change the gradient by up to a quarter, or by 0.04 × 10²¹ V/m² where it is small.", "The remaining notes are on the crystal's structure and ground state.", "Another structure of this formula, one from our own calculations in space group I4/m, lies 33 meV per atom below the crystal."]}, "run_times": {"this_property": ["r²SCAN single point with electric field gradients, 2 runs (10 atoms): 7 s (1,600 k-points) and 17 s (4,563 k-points) on 16 vCPUs (AMD EPYC)."]}}